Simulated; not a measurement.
{"property": "how strain changes a hop's barrier", "host": "β-Si3N4", "formula": "Si3N4", "defect": "an interstitial H", "symbol": "H_i", "method": "Plane-wave PAW DFT, in a supercell of 168 sites with one k-point away from Γ, Gaussian smearing of 0.01 eV and no symmetry, at 0 K and without vibrations, dispersion or spin–orbit coupling. The starts are the lowest form and the highest saddle of the lowest path for long-range travel that a search with elastic bands had found in r²SCAN, without strain and with an older build. r²SCAN relaxed the atoms to 0.005 eV/Å without strain, and to 0.01 at each strain of the series. The saddle, to twice those forces, came from a minimum-mode search that tested its curvature and order once but not its ends, and was mostly followed by relaxations across that mode and our own Newton steps along it. HSE06 and PBEsol each moved the atoms again, without strain. Each method has its own lattice and elastic constants, and its cutoff's middle is 570 eV in r²SCAN, 510 eV in HSE06 and 510 eV in PBEsol. Each relaxed cell was searched for lower electronic states. A strained one starts from the unstrained structure and magnetic order, so another form may come lower under strain. Dipoles come from the stress less the perfect supercell's, averaged over the defect's own symmetry. Charged formation energies have Kumagai and Oba's correction, with r²SCAN's static permittivity and its slope in the strain. Their dipoles take the band edge's own slope, in place of the program's estimated offset. A barrier is a plain difference of energies.", "known_error": "This kind missed its check against measurements. The main methods missed five measured migration volumes, all small, by 93% of their mean size on average. Only one was in a host with a gap, germanium, where r²SCAN has the right sign but over twice the size. No saddle's anisotropy was checked. A migration volume can depend on the supercell's size, mostly in oxides and Ge. In r²SCAN a larger supercell changed 13 of 77 migration volumes by over 10% and 0.5 Å³, with a median of 19% among those. Ten of them were among the 32 in oxides, and two among the five in Ge.", "definitions": "Strain and stress are positive in tension. The conventional cell's a lies along x and its b in the plane of x and y, and tensors are listed as xx, yy, zz, yz, xz and xy. The elastic dipole is minus the formation energy's slope in the strain, with the atoms' chemical potentials fixed. The relaxation volume is that energy's slope in the pressure, where 1 Å³ is 6.24 meV/GPa. It's the crystal's change of volume at a fixed number of sites. An atom's listed neighbours are only its nearest, and may leave out bonds that are over about a tenth longer. A charged defect's values depend on where its electrons go, and have the Fermi level tied to the valence band's top unless they name the conduction band. Where a strain splits either edge, dipoles and slopes take its mean. The barrier is the saddle's energy over the lowest form's, which needn't lie beside it, and leaves out the defect's formation. The migration dipole is the saddle's less the mean over the lowest form's orientations, and a positive migration volume means that pressure raises the barrier. Under biaxial strain the crystal is a film on the named plane with a free face, and under uniaxial stress a bar along the named direction with free sides, both by linear elasticity. Slopes are for the printed orientation under each equivalent plane or direction. The series takes at each sign the one that lowers the energy most, as if the defect could turn, and does so for the form and the saddle separately, so it gives the easiest copy of this hop, which needn't be enough for long-range travel. The barrier's slopes hold only while a strain splits the lowest form's orientations by less than kT.", "notes": ["This charge needn't be the stable one at a given Fermi level.", "Without strain, one such path runs only along one line, or any equivalent one, and the search found none as low that spreads further."], "host_crystal": {"space_group": "P6_3/m", "a_b_c_Å": {"r²SCAN": [7.605, 7.605, 2.906], "HSE06": [7.598, 7.598, 2.903], "PBEsol": [7.624, 7.624, 2.91]}, "volume_per_atom_Å3": {"r²SCAN": 10.4, "HSE06": 10.36, "PBEsol": 10.46}, "bulk_modulus_GPa": {"r²SCAN": 254, "HSE06": 257, "PBEsol": 241}, "elastic_constants_in_r²SCAN_GPa": {"C11": 436, "C12": 197, "C13": 113, "C33": 569, "C44": 109, "C66": 120}, "band_gap_eV": {"r²SCAN": 4.99, "HSE06": 5.78, "PBEsol": 4.18}, "gap_under_pressure_meV_per_GPa": {"r²SCAN": 14.4, "HSE06": 13.8, "PBEsol": 13.3}}, "lowest_form": {"charge": 1, "net_spin_μB": 0, "structure_in_r²SCAN": {"point_group_within_0.1_Å": "3", "in_words": "One H lies between the sites, with 1 N at 1.08 Å.", "nearest_atoms_Å": ["H 0.00 0.00 0.00", "N 0.00 0.00 -1.08"]}, "Bader_charges_and_volumes_in_r²SCAN": "H +0.45 e and 1.6 Å³; the perfect host's N -2.41 e and 15.9 Å³; the perfect host's Si +3.22 e and 3.1 Å³", "elastic_dipole_eV": {"r²SCAN": [4.0, 4.0, 1.5, 0.0, 0.0, 0.0], "HSE06": [4.0, 4.0, 1.6, 0.0, 0.0, 0.0], "PBEsol": [3.6, 3.6, 1.5, 0.0, 0.0, 0.0]}, "relaxation_volume_Å3": {"r²SCAN": 2.0, "HSE06": 2.0, "PBEsol": 2.0}, "relaxation_volume_with_the_Fermi_level_at_the_conduction_band_Å3": {"r²SCAN": 4.3, "HSE06": 4.3, "PBEsol": 4.1}}, "saddle": {"charge": 1, "net_spin_μB": 0, "structure_in_r²SCAN": {"point_group_within_0.1_Å": "-1", "in_words": "One H lies between the sites, with 2 N at 1.37 Å.", "nearest_atoms_Å": ["H 0.00 0.00 0.00", "N 0.45 1.13 0.63", "N -0.45 -1.13 -0.63"]}, "Bader_charges_and_volumes_in_r²SCAN": "H +0.43 e and 1.7 Å³", "elastic_dipole_eV": {"r²SCAN": [2.8, 3.1, -0.9, -7.2, -1.0, 2.7], "HSE06": [2.8, 3.1, -1.2, -7.3, -1.1, 2.7], "PBEsol": [2.6, 3.4, -0.9, -6.6, -1.0, 2.5]}, "relaxation_volume_Å3": {"r²SCAN": 1.1, "HSE06": 1.0, "PBEsol": 1.2}, "relaxation_volume_with_the_Fermi_level_at_the_conduction_band_Å3": {"r²SCAN": 3.4, "HSE06": 3.2, "PBEsol": 3.3}}, "hop": {"largest_moves_between_its_ends": "H by (0.1, -0.6, -1.4) Å", "barrier_eV": {"r²SCAN": 1.23, "HSE06": 1.25, "PBEsol": 1.05}, "migration_dipole_eV": {"r²SCAN": [-1.1, -0.9, -2.4, -7.2, -1.0, 2.7], "HSE06": [-1.2, -1.0, -2.8, -7.3, -1.1, 2.7], "PBEsol": [-1.0, -0.2, -2.4, -6.6, -1.0, 2.5]}, "migration_volume_Å3": {"r²SCAN": -0.9, "HSE06": -1.0, "PBEsol": -0.8}, "slopes_of_the_barrier": {"meV_per_%_of_biaxial_strain": {"(0 0 1)": {"r²SCAN": 11, "HSE06": 11, "PBEsol": 2}}, "meV_per_%_of_strain_under_uniaxial_stress": {"[1 0 0]": {"r²SCAN": 5, "HSE06": 5, "PBEsol": 7}, "[1 1 0]": {"r²SCAN": -31, "HSE06": -32, "PBEsol": -34}, "[0 1 0]": {"r²SCAN": 36, "HSE06": 36, "PBEsol": 29}}}, "classical_rates_with_an_assumed_prefactor_of_1e13_per_s": {"at_400_°C": {"log10_of_hops_per_s": {"r²SCAN": 3.8, "HSE06": 3.7, "PBEsol": 5.1}, "factor_at_1_GPa_of_pressure": {"r²SCAN": 1.1, "HSE06": 1.1, "PBEsol": 1.1}, "range_of_the_methods_in_decades": 1.4}, "at_1000_°C": {"log10_of_hops_per_s": {"r²SCAN": 8.1, "HSE06": 8.1, "PBEsol": 8.8}, "factor_at_1_GPa_of_pressure": {"r²SCAN": 1.1, "HSE06": 1.1, "PBEsol": 1.0}, "range_of_the_methods_in_decades": 0.8}}}, "agreement_of_the_methods": "Each of the defect's volumes and slopes has 3 methods. Of the 8 that aren't close to zero, they agree on every sign, and their range is a median 11% of the largest size.", "series_in_r²SCAN": {"hydrostatic_pressure": {"volume_change_%": [-1.5, 0.0, 1.5], "pressure_GPa": [3.93, 0.0, -3.69], "lowest_form": {"mean_distance_from_H_to_its_1_nearest_N_Å": [1.078, 1.076, 1.073]}, "saddle": {"mean_distance_from_H_to_its_2_nearest_N_Å": [1.364, 1.371, 1.376]}, "barrier_eV": [1.21, 1.231, 1.253]}, "biaxial_strain_on_(0 0 1)": {"strain_%": [-2.0, -1.0, 0.0, 1.0, 2.0], "stress_GPa": [-12.22, -6.0, 0.0, 5.76, 11.26], "volume_change_per_unit_strain": 1.6, "lowest_form": {"mean_distance_from_H_to_its_1_nearest_N_Å": [1.077, 1.076, 1.076, 1.075, 1.073]}, "saddle": {"mean_distance_from_H_to_its_2_nearest_N_Å": [1.358, 1.365, 1.371, 1.376, 1.382]}, "barrier_eV": [1.229, 1.225, 1.231, 1.246, 1.27]}, "uniaxial_stress_along_[1 0 0]_unless_another_is_named": {"strain_%": [-1.0, 0.0, 1.0], "stress_GPa": [-3.38, 0.0, 3.43], "volume_change_per_unit_strain": 0.46, "lowest_form": {"mean_distance_from_H_to_its_1_nearest_N_Å": [1.076, 1.076, 1.075]}, "saddle": {"direction": ["[0 1 0]", null, "[1 1 0]"], "mean_distance_from_H_to_its_2_nearest_N_Å": [1.364, 1.371, 1.37]}, "barrier_eV": [1.197, 1.231, 1.201]}}, "run_times": ["r²SCAN relaxation and search for lower states of the perfect supercell, in the DFT code (168 atoms): 95 s on 8 vCPUs (AMD EPYC).", "r²SCAN relaxation and search for lower states, in the DFT code (169 atoms): 109 s on 8 vCPUs (AMD EPYC).", "r²SCAN relaxations and searches for lower states under strain of the perfect supercell, in the DFT code, 5 runs (168 atoms): 158 to 314 s each on 8 vCPUs (AMD EPYC).", "r²SCAN relaxations and searches for lower states under strain, in the DFT code (169 atoms): 588 s on 8 vCPUs (AMD EPYC).", "r²SCAN saddle search and search for lower states, in the DFT code (169 atoms): 405 s on 8 vCPUs (AMD EPYC).", "r²SCAN saddle searches and searches for lower states under strain, in the DFT code (169 atoms): 718 s on 8 vCPUs (AMD EPYC).", "HSE06 relaxation and search for lower states of the perfect supercell, in the DFT code (168 atoms): 25 s on one H200.", "HSE06 relaxation and search for lower states, in the DFT code (169 atoms): 25 s on one H200.", "HSE06 saddle search and search for lower states, in the DFT code (169 atoms): 25 s on one H100.", "PBEsol relaxation and search for lower states of the perfect supercell, in the DFT code (168 atoms): 61 s on 8 vCPUs (AMD EPYC).", "PBEsol relaxation and search for lower states, in the DFT code (169 atoms): 52 s on 8 vCPUs (AMD EPYC).", "PBEsol saddle search and search for lower states, in the DFT code (169 atoms): 64 s on 8 vCPUs (AMD EPYC)."]}